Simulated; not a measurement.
{"formula": "V2Ga5", "space_group": "P4/mbm", "property": "electron–phonon coupling and superconductivity", "method": {"name": "An attempt at harmonic phonons and their coupling to the electrons by linear response in r²SCAN, without spin–orbit coupling, and then at the isotropic Eliashberg equations, with an assumed μ* of 0.13, the conventional value (arXiv:cond-mat/9604124), which we take at the phonons' root mean square energy", "program": "dft", "known_error": "In our tests on 39 superconductors it gave 0.3 to 5.5 times the measured transition temperature, and typically 1.3 times, on 20 its λ was typically 1.5 times the value inferred from experiment, and a few metals that hardly superconduct, or don't, got transitions of up to 12 K."}, "notes": ["With an eighth of the points on the mesh for the Fermi surface, λ comes out within 1%, and the transition within 0.1 K. The full mesh's density of states is within 3% of the converged one. The phonons' own mesh wasn't refined. At q = (0, 0, 0.5), q = (0.5, 0, 0), q = (0.5, 0, 0.5) and q = (0.5, 0.5, 0) in the reciprocal axes of the cell that is given, where a distortion would double the primitive cell, the phonons are merely interpolated, so an instability there could be missed.", "In our test, V and two compounds of Ni got three to five times their measured transitions, and other crystals that are rich in V, Cr or Ni may too."], "caution": "Some of these results are doubtful; see the notes after them.", "structure": {"cell": {"a": 8.952, "c": 2.699}, "sites": [["V", "4g", 0.1797, 0.6797, 0], ["Ga", "2c", 0, 0.5, 0.5], ["Ga", "8j", 0.06, 0.2038, 0.5]], "relaxed_in": "r²SCAN", "starting_structure": "a measured one from the Crystallography Open Database"}, "values": {"electron_phonon_coupling_lambda": null, "superconducting_temperature_K": null}, "ground_state": {"method": "r²SCAN", "program": "dft", "energy_above_hull_meV_per_atom": 0, "magnetic_order": "antiferromagnetic"}, "notes_on_the_results": {"notes": ["No value is given. The ground state has moments, which a run in PBEsol didn't keep, and this calculation is of the crystal without them.", "The run for the linear response has 2.7 times as many states at the Fermi level as the ground state's, so its coupling could be that of another state. Relaxed again, its volume is 2.6% smaller. The run's numbers follow all the same. They may be far off.", "The DFT code relaxed the crystal again in r²SCAN, where its volume is 2.6% smaller. Linear response gave its harmonic phonons and their coupling to the electrons, on a mesh that stands for a supercell 12 Å wide. The electrons' smearing of 0.4 eV, with which the phonons were calculated, can hide a weak charge-density wave. For the sums over the Fermi surface, the phonons and their coupling were interpolated onto a much denser mesh.", "Coupling: λ = 0.88, with 0.51 states per eV per atom at r²SCAN's Fermi level. The density of states is averaged over much less than 0.1 eV, and a mean over that range differs from it. The phonons that couple have a logarithmic mean of 17.8 meV and a root mean square of 21.3 meV, so λ⟨ω²⟩ = 400 meV². That product goes inversely as the mass of the atoms that move, so it weighs light atoms most, and compares the strength of scattering only between crystals of like masses. The highest phonon is 42.6 meV.", "Phonons under 16.9 meV give half of λ. By wavevector, the 32% of the zone that couples most strongly gives half. The three lowest of the 42 branches give 9%. By the atoms that move, V gives 0.26 and Ga gives 0.63.", "Transition: the isotropic Eliashberg equations give 9.3 K with an assumed repulsion of μ* = 0.13 at the phonons' root mean square energy, 11.6 K with 0.10 and 7.3 K with 0.16. McMillan's formula gives 9.7 K, and Allen and Dynes's 10.2 K.", "The anisotropic equations, which let the gap vary over the Fermi surface as it can in a clean crystal, and follow the density of states away from the Fermi level, give 13.8 K. At a quarter of that temperature, the middle 90% of the states at the Fermi level have gaps of 0.62 to 2.77 meV, a spread of 122% of their mean.", "The coupling makes the electrons 1 + λ = 1.88 times as heavy, and with that their heat capacity over the temperature is γ = 15.78 mJ/(mol K²) per formula unit. The bands alone give a plasma energy of E = 2.8 eV and a Fermi speed of v = 0.29 × 10⁶ m/s, in the mean over directions. Without defects, the London penetration depth is then ħc√(1 + λ)/E = 98 nm. Mitrović's fit gives a superconducting gap of Δ = 1.51 meV for the isotropic transition, and so a coherence length of ħv/(πΔ(1 + λ)) = 21.8 nm.", "The remaining notes are on the crystal's structure and ground state.", "Only some starts reach its moments, and DFT often gives such a metal moments that the real one lacks, so this one's may not be real."]}, "run_times": {"this_property": ["r²SCAN single point, 2 runs (14 atoms): 7 s (40 k-points) and 22 s (416 k-points) on 4 vCPUs (AMD EPYC).", "r²SCAN relaxation (14 atoms, 162 k-points, 6 steps): 10 s on 16 vCPUs (AMD EPYC).", "r²SCAN DFPT electron–phonon coupling with its ground state, Boltzmann resistivity and Eliashberg equations (14 atoms, 162 k-points, 6-point q-mesh, 3,072-point fine k- and q-mesh): 2.0 h on 60 vCPUs (Intel Xeon).", "Together these used 122 vCPU-hours."]}}